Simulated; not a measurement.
{"formula": "LiAcCd2O4", "space_group": "Cmcm", "property": "effective masses", "method": {"name": "r²SCAN without spin–orbit coupling or phonons, as the bare bands' conductivity masses, averaged over each edge's carriers at 300 K", "program": "The DFT code and BoltzTraP2 26.3.1", "known_error": "In our tests against HSE06 with spin–orbit coupling, r²SCAN's mean masses were 8% off for the electrons of 12 semiconductors and 13% off for the holes of nine, which were mostly too light."}, "notes": ["A carrier's mass is the harmonic mean over directions.", "The distance to the next band is the least at one k-point, among the states within 0.1 eV of the edge.", "Coordinates of k are in the reciprocal axes of the conventional cell.", "The remaining notes are on the crystal's structure and ground state.", "The gap of an oxide of Zn, Cd, In or tetravalent Sn in r²SCAN is often half the real one."], "structure": {"cell": {"a": 3.484, "b": 11.147, "c": 11.079}, "sites": [["Li", "4c", 0, 0.1597, 0.25], ["Cd", "8f", 0, 0.3692, 0.5511], ["Ac", "4c", 0, 0.8912, 0.25], ["O", "4a", 0, 0, 0], ["O", "4c", 0, 0.5641, 0.25], ["O", "8f", 0, 0.2742, 0.1249]], "relaxed_in": "r²SCAN", "starting_structure": "a calculated one from the Alexandria database"}, "values": {"electron_mass_mₑ": 0.28, "electron_masses_by_direction_mₑ": {"along c": 0.24, "along a": 0.26, "along b": 0.35}, "electron_density_of_states_mass_mₑ": 0.28, "effective_density_of_conduction_states_at_300_K_per_cm3": 3.6e+18, "conduction_bottom_at": "Γ", "distance_to_the_next_conduction_band_eV": 1.78, "hole_mass_mₑ": 1.8, "hole_masses_by_direction_mₑ": {"along c": 0.75, "along a": 3.1, "along b": 27}, "hole_density_of_states_mass_mₑ": 3.1, "effective_density_of_valence_states_at_300_K_per_cm3": 1.4e+20, "valence_top_at": "zone-boundary point k = (0, 1, 0)", "distance_to_the_next_valence_band_eV": 0.09}, "ground_state": {"method": "r²SCAN", "program": "dft", "energy_above_hull_meV_per_atom": 33, "magnetic_order": "none"}, "run_times": {"this_property": ["r²SCAN single point with band energies (16 atoms, 48 k-points, bands at 54 k-points): 81 s on 4 vCPUs (Intel Xeon).", "r²SCAN single point with band energies, 5 runs (16 atoms, 48 k-points): from 16 s (bands at 88 k-points) to 51 s (bands at 320 k-points) on 16 vCPUs (Intel Xeon), summing to 2.6 min.", "BoltzTraP2, band interpolation and Boltzmann transport (16 atoms, 5 bands, 647 irreducible k-points): 21 s on 4 vCPUs (AMD EPYC).", "Together these used 49 vCPU-minutes."]}}